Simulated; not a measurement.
{"formula": "BiPtO3", "space_group": "P2_1/m", "property": "refractive index and optical absorption", "method": {"name": "r²SCAN by independent particles, moved to HSE06's gap, without excitons, local fields, phonons or spin–orbit coupling", "program": "dft", "known_error": "In our tests on 54 crystals with direct gaps over 1.2 eV, it missed the refractive index measured below the gap by 3% on average, while Abbe numbers were about a quarter too high, and absorption near the edge was often only half the measured."}, "notes": ["If p, d or f levels of Bi and Pt form a band edge, spin–orbit coupling mixes them, which can brighten a weak or forbidden transition, though not one that parity forbids, and can shrink the spread between polarisations.", "The onsets share the error of HSE06's gap. We have no test on such crystals, and in our tests on nine compounds of Pd, Pt or Ir without moments, none an oxide, fluoride or chloride, HSE06 missed the measured gap by 0.3 eV on average, either way.", "Coordinates of k are in the reciprocal axes of the conventional cell.", "The remaining notes are on the crystal's structure and ground state.", "With spin–orbit coupling a gap in r²SCAN is usually too narrow, so it needn't be nearer the real one than the gap without."], "caution": "Some of these results are doubtful; see the notes after them.", "structure": {"cell": {"a": 5.922, "b": 7.304, "c": 6.408, "beta": 108.08}, "sites": [["Bi", "2e", 0.0017, 0.25, 0.4548], ["Bi", "2e", 0.4599, 0.25, 0.952], ["Pt", "2a", 0, 0, 0], ["Pt", "2d", 0.5, 0, 0.5], ["O", "2e", 0.6464, 0.25, 0.4769], ["O", "2e", 0.8917, 0.25, 0.0499], ["O", "4f", 0.1196, 0.0503, 0.7427], ["O", "4f", 0.351, 0.0279, 0.1711]], "relaxed_in": "r²SCAN", "starting_structure": "a calculated one from the Alexandria database"}, "values": {"refractive_index_at_long_wavelengths": 2.88, "electronic_permittivity": 8.32, "refractive_index_at_589_nm": 3.21, "refractive_index_at_589_nm_by_polarisation": {"along b": 3.18, "at 22° from c": 3.21, "at 40° from a": 3.25}, "birefringence_at_long_wavelengths": 0.024, "birefringence_at_589_nm": 0.072, "abbe_number": null, "onset_of_direct_absorption_at_1_per_μm_eV": 2.32, "onset_above_band_gap_eV": 0.37, "onset_of_direct_absorption_at_10_per_μm_eV": 2.77, "direct_absorption_at_589_nm_per_μm": 0.064, "efficiency_of_an_ideal_solar_cell_0.5_μm_thick_by_direct_absorption_percent": 13.7}, "ground_state": {"method": "r²SCAN", "program": "dft", "energy_above_hull_meV_per_atom": 54, "magnetic_order": "none"}, "notes_on_the_results": {"notes": ["Every transition is moved up by 0.87 eV, which makes the least direct gap 1.97 eV, as in HSE06. The band gap in HSE06 is 1.95 eV, and without phonons nothing is absorbed between the two.", "The transition across r²SCAN's least direct gap, at the zone-boundary point k = (0.5, 0, −0.5), is forbidden or nearly so: its Kane energy 2|p|²/m is under 0.01 eV. The first transition at that point whose mean Kane energy is 1 eV or more lies 2.22 eV higher.", "Direct absorption that is under 1 per μm, but can still matter in a thick piece, begins at the least direct gap of 1.97 eV.", "Some polarisation reaches 1 per μm at 2.29 eV, and at 2.41 eV all of them do, a spread of 0.13 eV. The first polarisation lies at 16° from a and the last along b, 90° apart.", "Up to 9 eV, the mean ε₂, smoothed by 0.1 eV, has peaks of 9.0 at 4.0 eV and 8.9 at 6.0 eV.", "Light of 589 nm lies above the direct gap, so the index there is the real part of a complex one, which we haven't tested and which can change fast with the wavelength. The mean index rises by 0.3944 from 656 to 486 nm, for an Abbe number of 5.6, which doesn't count, since the crystal absorbs at or near those wavelengths.", "Sunlight (AM1.5G) offers 15.8 mA/cm² above the band gap of 1.95 eV, of which a film 500 nm thick on a mirror, with no reflection at its front, absorbs 9.1. With only the radiative loss of a perfect absorber with that gap, a film's efficiency would be 13.7%.", "Spin–orbit coupling, which is left out, narrows the least direct gap by 0.16 eV, and may move the onsets by as much. The absorption at 589 nm could then be much stronger.", "The remaining notes are on the crystal's structure and ground state.", "In our tests on compounds of Rh, Ir, Pd, Pt or Au with oxygen or a halogen, so narrow a gap in r²SCAN was typically 45 to 65% narrower than HSE06's, which may itself be too wide."]}, "run_times": {"this_property": ["HSE06 single point with band energies (20 atoms, 60 k-points, bands at 7 k-points): 45 s on 16 vCPUs (AMD EPYC).", "r²SCAN single point with independent-particle optics (20 atoms, 72 k-points, 36-point k-mesh for the optics, 180 bands, k·p interpolation between the k-points): 76 s on 4 vCPUs (AMD EPYC).", "r²SCAN single point with independent-particle optics (20 atoms, 72 k-points, 1 k-point for the optics, 46 empty bands): 33 s on 4 vCPUs (AMD EPYC).", "Together these used 19 vCPU-minutes."]}}